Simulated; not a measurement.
{"formula": "Ce3ZnAlS7", "space_group": "P6_3", "property": "magnetic ground state among collinear orders", "method": {"name": "r²SCAN", "program": "dft", "known_error": "On compounds of Ce, Yb and the actinides in our tests, it told rightly whether a magnet has a net moment or is an antiferromagnet in 29 of 41, and gave moments to 30 of 43 that have no magnetic order."}, "notes": ["The moments are spins alone, and a site's is that within a sphere whose radius is about 0.4 of its atom's shortest bond.", "r²SCAN leaves the 4f electron of trivalent Ce at the Fermi level, which can make an insulator a metal. A partly filled 4f shell has several states in r²SCAN, and a calculation can end in one that is up to 0.1 eV per atom above the lowest.", "The moment on Ce is the spin alone, without the orbital moment, which opposes the spin and is usually larger."], "caution": "Some of these results are doubtful; see the notes after them.", "values": {"magnetic_order": "ferromagnetic", "kind_of_order_is_decided_in_this_method": false, "net_moment_μB_per_formula_unit": 3.0, "magnetisation_T": 0.13, "site_moments_μB": {"Ce": 0.99}, "list_of_orders": [{"order": "parallel spins", "energy_meV_per_magnetic_atom": 0}, {"order": "spins opposed in 2/9 of the Ce–Ce pairs at 4.53 Å, 2/3 at 5.56 Å and none at 5.80 Å", "energy_meV_per_magnetic_atom": 0.1}, {"order": "spins opposed in 1/3 of the Ce–Ce pairs at 4.53 Å, 1/3 at 5.56 Å and 1/3 at 5.80 Å", "energy_meV_per_magnetic_atom": 0.1}, {"order": "spins opposed in 1/3 of the Ce–Ce pairs at 4.53 Å, none at 5.56 Å and 2/3 at 5.80 Å", "energy_meV_per_magnetic_atom": 0.2}]}, "structure": {"cell": {"a": 10.173, "c": 6.102}, "sites": [["Ce", "6c", 0.1392, 0.3757, 0], ["Zn", "2a", 0, 0, 0.0753], ["Al", "2b", "1/3", "2/3", 0.4187], ["S", "2b", "1/3", "2/3", 0.7839], ["S", "6c", 0.0957, 0.2506, 0.5396], ["S", "6c", 0.1018, 0.5816, 0.2702]], "relaxed_in": "r²SCAN", "starting_structure": "a calculated one from the Materials Project"}, "ground_state": {"method": "r²SCAN", "program": "dft", "energy_above_hull_meV_per_atom": 17}, "notes_on_the_results": {"notes": ["By their coarse meshes of k-points, the list's energies can be several meV off.", "The lowest orders that were compared lie within 1 meV per magnetic atom of each other, so in this method the crystal would order only below about 10 K, if at all, unless other pairs of spins couple more strongly.", "The crystal's relaxation moved far from the starting structure.", "The magnetic order is undecided, since the lowest states are too close to rank with confidence. One of them has opposed spins and no net moment, and the values are for another. The pairs that S bridges at over 140° are Ce–S–Ce at 5.56 Å (142°) and 5.80 Å (156°).", "This is the lowest state found from 15 collinear starts. The list's distances and energies, per Ce, are from rougher runs with fewer k-points, on the structure relaxed from parallel spins. In the rougher runs, an opposed order at +0.4 meV per Ce has a gap in r²SCAN that is 0.08 eV wider than parallel spins'. The list leaves out further states, from +0.2 up.", "Beside the open 4f shell of trivalent Ce, the gap in r²SCAN usually opens at the 4f levels, and one of this size was typically a third of HSE06's in our tests."]}}